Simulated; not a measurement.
{"material": "amorphous SiO₂/largely crystalline HfO₂ with an oxide layer of 75% Sc and 25% Ta", "family": "dipole layers between amorphous silica and largely crystalline hafnia", "design": {"dopant": "Ta", "codopant": "Sc", "share": 75}, "added_cations_1e14_per_cm2": {"Sc": 5.44, "Ta": 1.81}, "method": "Learned potentials made this structure. NEP89 quenched the two films, and PET-MAD relaxed them, and then, with every mass set to 25 u, melted the middle of the stack at 5000 K, held it at 3200 K for 4.5 ps, cooled it to 1400 K in 9 ps and then to 100 K, and relaxed it. r²SCAN at 500 eV (PAW, Γ point, dipole correction) then relaxed it for up to 12 steps, towards 0.12 eV/Å. Atoms tagged 0 stayed where the potentials put them, and those tagged 2 moved as one body. The undoped stacks' and crystalline oxides' values were calculated beforehand in the DFT code, with the same PAW files. A threshold shift is the vacuum step of a blank, which is the same stack with a layer of HfO₂, less this stack's.", "check_against_measurements": "This method missed its check: for six elements, differences between mean shifts were 0.32 V off, where 0.25 was allowed and predicting no change gives 0.44. That supports a large change's direction, and not its size. The other quantities are unchecked. Measured with Sc alone, in other stacks: −0.05 V for a whole film of its oxide, with fixed charge taken out (Adachi et al., ECS Transactions 11(4), 157, 2007).", "limits": "There is no silicon channel, gate metal or fixed charge, and the layer was put at the interface by hand. The potentials have no explicit long-range electrostatics. PET-MAD's energies favour large dipoles more than r²SCAN's do, so it probably exaggerates differences between layers. The slab's free faces can set its gap. The melt's height is fixed by an assumed volume for each oxide, which the added thickness mostly repeats.", "note": "This is one small glass. Its step scatters from glass to glass by 0.6 to 1.2 V, depending on the layer, so only the mean of many is a prediction. A state's shares are as the DFT code divides it among the atoms, and another division would give other shares.", "zero_of_the_shifts": "The blank only adds HfO₂ to HfO₂, which should shift nothing, yet its vacuum step lies 0.26 ± 0.05 V from that of the stack with no layer, for an unknown cause. So the zero of these shifts is unsure by about that much, and those from the blank were mostly more negative than the measured ones. This layer's mean shift is negative from the blank and positive from the stack with no layer, so the calculation doesn't show which way it moves a threshold.", "threshold_shift_of_all_cells_V": {"mean": -0.131, "standard_error": 0.081, "cells": 126, "mean_from_the_stack_with_no_layer": 0.129}, "r2SCAN": {"vacuum_step_hafnia_less_silica_eV": -1.747, "slab_gap_eV": 3.988, "highest_filled_state_shares": {"O": 0.95, "Si": 0.03, "Hf": 0.0, "Ta": 0.0, "Sc": 0.02}, "lowest_empty_state_shares": {"O": 0.41, "Si": 0.0, "Hf": 0.59, "Ta": 0.0, "Sc": 0.0}, "threshold_shift_V": -0.03, "largest_force_left_eV_per_angstrom": 0.089, "dopants": {"Sc": {"effective_coordination_number": 4.41, "oxygen_bond_angstrom": 2.051, "share_of_its_oxygens_on_Si": 0.57, "share_of_its_oxygens_on_Hf": 0.52}, "Ta": {"effective_coordination_number": 4.42, "oxygen_bond_angstrom": 1.908, "share_of_its_oxygens_on_Si": 0.12, "share_of_its_oxygens_on_Hf": 0.75}}, "Si_O_Si_bridges": 38, "oxygens_on_one_Si": 20, "O_O_bonds": 0}, "structure_from_the_learned_potentials": {"cell_angstrom": [10.5, 10.5, 29.0], "elements": "O O Si O Si Si Si O O O O Si O O O O O O O Si O Si O Si O Si Si O O Si O Si O O O O O Si O O Si O Si Si O O Si O O O O Si Si O O O Si O Si O O O O O O O O Si O Si Si O O O O O Hf O O Hf Hf Hf O O Hf O O O O O Hf O O Hf Hf Hf Hf O O O O O Hf O Hf O O O Hf O O O O O O O Hf Hf Hf Hf Hf O Hf Hf O O O O O O Hf O O Hf O O O Hf O O Hf O O O Ta O O Sc O Sc O O Sc Sc O O O O O Sc O O O Sc Ta O", "tags": "1010111001001001011010101001001001000011101110100000010011100111011000101121211111112112222112121211112112212112222211111121211111112111122111111111111111111111111111", "positions_angstrom": [[2.272, 0.137, 12.245], [4.858, 1.587, 7.534], [4.996, 6.882, 9.414], [4.294, 5.002, 6.612], [7.713, 6.172, 12.953], [10.063, 9.437, 16.676], [1.094, 9.531, 18.985], [9.667, 4.363, 6.017], [8.791, 8.791, 8.16], [7.28, 7.376, 13.928], [9.619, 6.216, 7.68], [8.195, 3.984, 6.637], [4.083, 2.124, 13.076], [8.882, 0.385, 5.065], [7.023, 5.058, 6.281], [10.44, 2.383, 9.277], [2.601, 3.229, 5.801], [8.099, 4.832, 13.86], [8.346, 3.093, 10.743], [2.325, 1.642, 5.902], [10.221, 4.136, 15.409], [7.65, 1.052, 5.911], [3.46, 1.333, 9.915], [9.894, 7.629, 8.416], [4.657, 2.147, 16.119], [5.708, 5.776, 6.869], [1.197, 8.036, 6.141], [2.055, 3.409, 14.167], [0.794, 8.129, 7.738], [0.125, 5.529, 6.586], [5.772, 8.037, 10.239], [8.999, 10.402, 8.166], [2.305, 1.253, 7.505], [5.397, 3.594, 10.727], [0.942, 1.291, 5.159], [7.701, 0.554, 7.463], [5.988, 5.991, 8.457], [3.509, 1.893, 8.411], [5.919, 0.129, 11.001], [1.171, 0.12, 9.943], [5.114, 4.936, 11.543], [0.524, 9.231, 5.288], [5.125, 9.258, 11.122], [2.618, 0.124, 10.655], [1.166, 6.547, 11.777], [8.339, 3.732, 8.234], [3.106, 3.402, 12.894], [3.242, 3.494, 8.421], [4.696, 9.592, 6.977], [5.389, 7.23, 6.207], [7.774, 2.646, 5.858], [4.857, 0.524, 6.276], [4.173, 8.086, 6.885], [10.292, 4.789, 9.973], [3.883, 7.493, 8.379], [3.593, 0.827, 5.292], [9.342, 3.582, 9.535], [3.336, 5.094, 15.488], [10.336, 7.477, 11.629], [1.544, 5.079, 7.246], [6.196, 0.616, 5.378], [9.22, 0.311, 17.21], [4.223, 5.91, 10.488], [10.11, 7.616, 10.003], [0.556, 6.672, 5.52], [9.066, 0.309, 9.718], [4.133, 4.706, 12.82], [10.387, 0.167, 5.645], [2.803, 8.039, 6.024], [2.924, 4.26, 7.016], [10.4, 1.082, 10.248], [10.269, 0.291, 7.256], [10.028, 9.425, 19.357], [8.583, 0.968, 21.113], [6.237, 4.46, 22.111], [5.029, 7.425, 15.663], [1.962, 6.207, 23.088], [2.791, 6.211, 21.093], [5.21, 6.294, 20.54], [1.704, 6.269, 19.031], [6.104, 8.81, 14.553], [5.872, 9.679, 18.049], [7.444, 2.416, 15.811], [8.546, 7.896, 21.137], [9.647, 0.958, 22.866], [8.942, 4.78, 17.507], [4.461, 10.298, 14.836], [6.235, 0.96, 22.118], [8.433, 2.708, 23.212], [3.292, 7.958, 23.049], [7.125, 6.213, 21.493], [10.216, 6.441, 19.264], [1.169, 4.354, 19.495], [1.962, 9.704, 23.091], [4.147, 8.019, 21.252], [7.126, 2.709, 21.493], [1.806, 2.416, 19.134], [8.431, 6.202, 23.208], [10.175, 2.376, 18.993], [1.533, 5.822, 17.015], [0.009, 8.888, 12.406], [6.844, 9.671, 16.276], [9.649, 4.458, 22.853], [9.31, 8.099, 17.125], [3.024, 9.481, 13.763], [3.288, 0.956, 23.039], [0.211, 2.7, 22.149], [3.76, 6.74, 18.041], [7.126, 9.71, 21.496], [8.677, 4.483, 21.172], [3.724, 1.798, 18.629], [8.431, 9.704, 23.219], [0.21, 6.206, 22.152], [0.209, 9.704, 22.161], [6.235, 7.96, 22.12], [0.922, 4.453, 23.925], [4.297, 4.437, 21.164], [4.211, 0.929, 21.224], [8.653, 7.815, 18.984], [9.484, 4.354, 19.287], [8.257, 0.612, 15.352], [6.985, 2.404, 12.893], [9.648, 7.958, 22.861], [8.13, 4.257, 15.854], [3.29, 4.46, 23.037], [6.544, 7.783, 18.222], [1.603, 0.478, 19.454], [2.952, 9.715, 21.36], [1.877, 0.202, 14.806], [1.816, 2.723, 17.024], [5.701, 5.957, 18.414], [5.196, 9.698, 20.395], [0.922, 0.958, 23.935], [5.363, 2.742, 17.882], [7.705, 2.908, 19.508], [6.464, 5.73, 11.988], [4.514, 4.349, 19.041], [1.961, 2.705, 23.086], [0.921, 7.953, 23.933], [6.55, 1.123, 18.235], [8.58, 1.056, 19.034], [5.218, 2.653, 20.739], [9.491, 1.609, 14.153], [2.748, 2.664, 21.113], [1.52, 4.143, 15.834], [4.865, 8.828, 12.72], [9.018, 6.616, 12.128], [8.875, 2.909, 12.766], [10.226, 1.444, 11.805], [0.264, 0.142, 13.377], [9.814, 9.691, 15.092], [3.594, 9.343, 10.503], [1.632, 5.107, 10.597], [5.528, 1.643, 14.258], [7.596, 9.695, 19.486], [1.949, 8.241, 19.452], [7.563, 5.955, 19.505], [2.17, 3.538, 11.584], [2.439, 7.892, 14.852], [3.169, 0.703, 16.43], [6.294, 4.586, 17.05], [6.952, 0.062, 13.947], [1.083, 9.554, 17.29], [6.505, 2.046, 11.017], [3.336, 6.809, 16.105], [4.029, 9.796, 17.468]]}, "structure_after_r2SCAN": {"cell_angstrom": [10.5, 10.5, 29.0], "elements": "O O Si O Si Si Si O O O O Si O O O O O O O Si O Si O Si O Si Si O O Si O Si O O O O O Si O O Si O Si Si O O Si O O O O Si Si O O O Si O Si O O O O O O O O Si O Si Si O O O O O Hf O O Hf Hf Hf O O Hf O O O O O Hf O O Hf Hf Hf Hf O O O O O Hf O Hf O O O Hf O O O O O O O Hf Hf Hf Hf Hf O Hf Hf O O O O O O Hf O O Hf O O O Hf O O Hf O O O Ta O O Sc O Sc O O Sc Sc O O O O O Sc O O O Sc Ta O", "tags": "1010111001001001011010101001001001000011101110100000010011100111011000101121211111112112222112121211112112212112222211111121211111112111122111111111111111111111111111", "positions_angstrom": [[2.338, 0.097, 12.202], [4.858, 1.587, 7.534], [5.006, 6.878, 9.4], [4.294, 5.002, 6.612], [7.832, 6.054, 12.885], [10.279, 9.331, 16.545], [1.275, 9.417, 18.886], [9.667, 4.363, 6.017], [8.791, 8.791, 8.16], [7.342, 7.228, 13.864], [9.619, 6.216, 7.68], [8.195, 3.984, 6.637], [4.232, 1.995, 12.893], [8.882, 0.385, 5.065], [7.023, 5.058, 6.281], [10.481, 2.368, 9.203], [2.601, 3.229, 5.801], [8.219, 4.697, 13.769], [8.408, 3.046, 10.71], [2.325, 1.642, 5.902], [10.397, 3.963, 15.278], [7.65, 1.052, 5.911], [3.489, 1.318, 9.905], [9.894, 7.629, 8.416], [4.817, 1.953, 16.011], [5.708, 5.776, 6.869], [1.197, 8.036, 6.141], [2.262, 3.232, 14.092], [0.794, 8.129, 7.738], [0.125, 5.529, 6.586], [5.829, 8.018, 10.186], [8.999, 10.402, 8.166], [2.305, 1.253, 7.505], [5.492, 3.553, 10.596], [0.942, 1.291, 5.159], [7.701, 0.554, 7.463], [5.988, 5.991, 8.457], [3.509, 1.893, 8.411], [5.97, 0.088, 10.97], [1.219, 0.084, 9.886], [5.233, 4.871, 11.456], [0.524, 9.231, 5.288], [5.175, 9.22, 11.075], [2.662, 0.088, 10.614], [1.285, 6.49, 11.696], [8.339, 3.732, 8.234], [3.266, 3.292, 12.787], [3.242, 3.494, 8.421], [4.696, 9.592, 6.977], [5.389, 7.23, 6.207], [7.774, 2.646, 5.858], [4.857, 0.524, 6.276], [4.173, 8.086, 6.885], [10.348, 4.757, 9.936], [3.883, 7.493, 8.379], [3.593, 0.827, 5.292], [9.382, 3.563, 9.5], [3.469, 4.993, 15.352], [10.448, 7.414, 11.592], [1.544, 5.079, 7.246], [6.196, 0.616, 5.378], [9.373, 0.151, 17.082], [4.29, 5.882, 10.487], [10.132, 7.594, 9.992], [0.556, 6.672, 5.52], [9.1, 0.316, 9.714], [4.306, 4.584, 12.76], [10.387, 0.167, 5.645], [2.803, 8.039, 6.024], [2.924, 4.26, 7.016], [10.467, 1.073, 10.182], [10.269, 0.291, 7.256], [10.201, 9.331, 19.241], [8.84, 0.737, 21.001], [6.498, 4.223, 21.994], [5.174, 7.261, 15.67], [2.223, 5.969, 22.97], [3.02, 6.021, 20.978], [5.455, 6.055, 20.452], [1.907, 6.081, 18.979], [6.168, 8.658, 14.485], [6.067, 9.459, 17.96], [7.602, 2.234, 15.807], [8.81, 7.674, 21.01], [9.908, 0.72, 22.748], [9.139, 4.585, 17.386], [4.541, 10.132, 14.752], [6.496, 0.722, 22.001], [8.694, 2.47, 23.095], [3.553, 7.721, 22.932], [7.386, 5.975, 21.375], [10.404, 6.228, 19.164], [1.371, 4.156, 19.439], [2.223, 9.466, 22.974], [4.429, 7.779, 21.165], [7.386, 2.472, 21.376], [2.014, 2.244, 19.035], [8.692, 5.965, 23.091], [10.392, 2.169, 18.864], [1.715, 5.64, 16.957], [0.173, 8.822, 12.357], [6.996, 9.477, 16.178], [9.91, 4.221, 22.735], [9.609, 7.955, 17.03], [3.084, 9.349, 13.675], [3.549, 0.719, 22.921], [0.472, 2.463, 22.032], [3.943, 6.522, 18.007], [7.386, 9.473, 21.379], [8.929, 4.262, 21.065], [3.937, 1.606, 18.518], [8.692, 9.467, 23.101], [0.471, 5.968, 22.035], [0.47, 9.466, 22.043], [6.496, 7.722, 22.002], [1.183, 4.216, 23.808], [4.566, 4.184, 21.057], [4.441, 0.694, 21.089], [8.886, 7.617, 18.85], [9.685, 4.151, 19.162], [8.368, 0.436, 15.24], [7.078, 2.288, 12.837], [9.908, 7.721, 22.744], [8.287, 4.076, 15.758], [3.551, 4.222, 22.92], [6.786, 7.566, 18.115], [1.839, 0.31, 19.451], [3.194, 9.454, 21.251], [1.996, 0.082, 14.739], [2.01, 2.579, 16.94], [5.899, 5.76, 18.306], [5.432, 9.461, 20.284], [1.183, 0.721, 23.817], [5.591, 2.524, 17.745], [7.935, 2.699, 19.4], [6.612, 5.634, 11.876], [4.778, 4.111, 18.945], [2.222, 2.468, 22.968], [1.182, 7.715, 23.815], [6.739, 0.897, 18.164], [8.809, 0.835, 18.92], [5.466, 2.41, 20.652], [9.567, 1.487, 14.067], [2.998, 2.449, 21.007], [1.689, 3.985, 15.732], [4.929, 8.729, 12.648], [9.158, 6.544, 12.131], [8.968, 2.819, 12.697], [10.354, 1.446, 11.739], [0.394, 0.102, 13.286], [9.971, 9.568, 14.974], [3.642, 9.312, 10.458], [1.711, 5.039, 10.518], [5.62, 1.476, 14.132], [7.802, 9.473, 19.374], [2.054, 8.066, 19.286], [7.784, 5.715, 19.39], [2.299, 3.49, 11.511], [2.569, 7.78, 14.824], [3.326, 0.498, 16.365], [6.478, 4.411, 16.925], [7.04, -0.103, 13.863], [1.282, 9.55, 17.193], [6.568, 1.992, 10.958], [3.458, 6.67, 16.059], [4.22, 9.588, 17.396]]}, "run_times": ["melt and quench of 2 cells with the learned potential PET-MAD, 64 runs (166 atoms): 2,144 to 5,477 s each on 4 vCPUs (AMD EPYC, Intel Xeon).", "r²SCAN relaxation, 127 runs (166 atoms): 121 to 1,001 s each on 16 vCPUs (AMD EPYC, Intel Xeon).", "HSE06 single point, 4 runs (166 atoms): 422 to 528 s each on 16 vCPUs (AMD EPYC)."]}